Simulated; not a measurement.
{"formula": "SrV6O11", "space_group": "P6_3/mmc", "property": "a calculation that gave no result", "of": {"calculation": "a slab", "settings": {"faces": 3, "most_electrons": 2100, "hybrid_electrons": 1200, "states": true, "thickness": 12, "hybrid": false}, "face": "(1 0 -1 1)", "cut": "1 of 3"}, "method": {"name": "a slab, for the crystal as relaxed in r²SCAN", "program": "dft"}, "notes": ["Those differ slightly, which adds to the error of any difference between the runs, and can by itself fail a check.", "The remaining notes are on the crystal's structure and ground state.", "Without a U, r²SCAN can turn an insulating oxide or halide with moments into a metal.", "r²SCAN can give a metal moments that are too large, or that the real one lacks, and can choose the wrong order."], "caution": "The crystal's structure or ground state is in some doubt; see the notes after the results.", "structure": {"cell": {"a": 5.785, "c": 13.054}, "sites": [["Sr", "2c", "1/3", "2/3", 0.25], ["V", "2d", "1/3", "2/3", 0.75], ["V", "4e", 0, 0, 0.1474], ["V", "6g", 0.5, 0, 0], ["O", "4f", "1/3", "2/3", 0.5864], ["O", "6h", 0.8495, 0.699, 0.25], ["O", "12k", 0.1721, 0.3442, 0.0811]], "relaxed_in": "r²SCAN", "starting_structure": "a calculated one from the Materials Project"}, "ground_state": {"method": "r²SCAN", "program": "dft", "energy_above_hull_meV_per_atom": 0, "magnetic_order": "ferromagnetic"}, "notes_on_the_results": {"notes": ["The slab of (1 0 -1 1) gave no values. A run needed more time or memory than it was given.", "The remaining notes are on the crystal's structure and ground state.", "Learned potentials relaxed some other structures of this formula and put them higher, and DFT didn't calculate them, so one may still be lower.", "The V ions lie on a symmetry axis and, by a rough count from the net moment, may have their d level partly filled, and no run started from a Jahn–Teller distortion that alternates from ion to ion. So r²SCAN could have missed a gap that needs such a distortion, or an order of the orbitals or charges."]}, "run_times": {"this_calculation": ["The learned potential PET-OMat, first guess at the structure, which DFT may not use (36 atoms): 9 s on 4 vCPUs (Intel Xeon).", "The learned potential PET-OMat, screening and relaxations of candidate slabs, 6 runs: from 8 s (at most 96 atoms) to 7.3 min (at most 163 atoms, 7 faces) on 16 vCPUs (Intel Xeon), summing to 15 min.", "r²SCAN relaxation in a fixed cell, 3 runs (spin-polarised, cell with vacuum): from 86 s (36 atoms, 49 k-points, 8 steps) to 8.2 min (108 atoms, 21 k-points, 8 steps) on 16 vCPUs (AMD EPYC), summing to 17 min.", "r²SCAN single point, 6 runs (spin-polarised): from 36 s (36 atoms, 500 k-points) to 8.6 min (108 atoms, 50 k-points, cell with vacuum) on 16 vCPUs (AMD EPYC), summing to 26 min.", "r²SCAN single point, 2 runs (108 atoms, 40 k-points, spin-polarised, cell with vacuum): 7.5 to 11 min each on 32 vCPUs (AMD EPYC).", "r²SCAN relaxation in a fixed cell, unfinished (108 atoms, 21 k-points, spin-polarised, cell with vacuum): 10 h on 16 vCPUs (AMD EPYC).", "r²SCAN relaxation in a fixed cell, 2 runs (108 atoms, 21 k-points, spin-polarised, cell with vacuum): 7.3 h (13 steps) and 9.2 h (18 steps) on 16 vCPUs (AMD EPYC).", "Together these used 450 vCPU-hours."]}}